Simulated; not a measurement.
{"formula": "Ba2YWO6", "space_group": "C2/m", "property": "a calculation that gave no result", "of": {"calculation": "magnetocrystalline anisotropy", "settings": {"functional": "r2SCAN", "self-consistent": false}}, "method": {"name": "magnetocrystalline anisotropy, for the crystal as relaxed in r²SCAN+U (U = 3 eV on W)", "program": "dft"}, "notes": ["The remaining notes are on the crystal's structure and ground state.", "The gap in r²SCAN+U may be too narrow, but a U on Mo or W can also open a gap in a crystal that is really a metal.", "The magnetic orders were compared without spin–orbit coupling, which is strong on W, and can change which is lowest.", "r²SCAN+U can choose the wrong magnetic order, or give one to a crystal that really has none.", "A U can give moments to a compound with one d electron that really has none, as it does the metal SrVO₃, and VO₂, whose ions really pair."], "caution": "The crystal's structure or ground state is in some doubt; see the notes after the results.", "structure": {"cell": {"a": 8.467, "b": 8.5, "c": 5.923, "beta": 135.49}, "sites": [["Ba", "4g", 0, 0.2512, 0], ["Y", "2c", 0, 0, 0.5], ["W", "2d", 0, 0.5, 0.5], ["O", "4h", 0, 0.2623, 0.5], ["O", "4i", 0.2496, 0, 0.04], ["O", "4i", 0.2832, 0, 0.5416]], "relaxed_in": "r²SCAN+U (U = 3 eV on W)", "starting_structure": "a calculated one from the Alexandria database"}, "ground_state": {"method": "r²SCAN+U", "program": "dft", "energy_above_hull_meV_per_atom": 0, "magnetic_order": "antiferromagnetic"}, "notes_on_the_results": {"notes": ["The anisotropy is not settled, since r²SCAN loses the gap that the crystal has in its ground state; and since the spins' response to spin–orbit coupling could not be solved in second variation. The finest k-mesh has 140 points, with a smearing of 0.1 eV.", "The remaining notes are on the crystal's structure and ground state.", "The lowest calculated mixture of competing phases rests on the fitted energy of W, with which that metal's compounds are usually off by 0.1 eV for each of its atoms, and seldom by over 0.3. Alloys and other metal-rich compounds of W are left out in r²SCAN+U, and one of them might lower the mixture."]}, "run_times": {"this_calculation": ["r²SCAN single point with force-theorem magnetic anisotropy, stopped by an error (20 atoms, 32 k-points, spin-polarised): 46 s on 16 vCPUs (AMD EPYC).", "r²SCAN single point, 2 runs (20 atoms, spin-polarised): 29 s (32 k-points) and 75 s (140 k-points) on 16 vCPUs (AMD EPYC).", "pymatgen, Ewald sums of magnetic dipoles: 2 s on 4 vCPUs (AMD EPYC).", "Together these used 40 vCPU-minutes."]}}